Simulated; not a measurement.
{"material": "amorphous SiO₂/largely crystalline HfO₂ with an oxide layer of 50% Ba and 50% Te", "family": "dipole layers between amorphous silica and largely crystalline hafnia", "design": {"dopant": "Te", "codopant": "Ba", "share": 50}, "added_cations_1e14_per_cm2": {"Ba": 3.63, "Te": 3.63}, "method": "Learned potentials made this structure. NEP89 quenched the two films, and PET-MAD relaxed them, and then, with every mass set to 25 u, melted the middle of the stack at 5000 K, held it at 3200 K for 4.5 ps, cooled it to 1400 K in 9 ps and then to 100 K, and relaxed it. r²SCAN at 500 eV (PAW, Γ point, dipole correction) then relaxed it for up to 12 steps, towards 0.12 eV/Å. Atoms tagged 0 stayed where the potentials put them, and those tagged 2 moved as one body. The undoped stacks' and crystalline oxides' values were calculated beforehand in the DFT code, with the same PAW files. A threshold shift is the vacuum step of a blank, which is the same stack with a layer of HfO₂, less this stack's.", "check_against_measurements": "This method missed its check: for six elements, differences between mean shifts were 0.32 V off, where 0.25 was allowed and predicting no change gives 0.44. That supports a large change's direction, and not its size. The other quantities are unchecked. No measured shift was compared for Ba. No measured shift was compared for Te.", "limits": "There is no silicon channel, gate metal or fixed charge, and the layer was put at the interface by hand. The potentials have no explicit long-range electrostatics. PET-MAD's energies favour large dipoles more than r²SCAN's do, so it probably exaggerates differences between layers. The slab's free faces can set its gap. The melt's height is fixed by an assumed volume for each oxide, which the added thickness mostly repeats.", "note": "This is one small glass. Its step scatters from glass to glass by 0.6 to 1.2 V, depending on the layer, so only the mean of many is a prediction. A state's shares are as the DFT code divides it among the atoms, and another division would give other shares.", "zero_of_the_shifts": "The blank only adds HfO₂ to HfO₂, which should shift nothing, yet its vacuum step lies 0.26 ± 0.05 V from that of the stack with no layer, for an unknown cause. So the zero of these shifts is unsure by about that much, and those from the blank were mostly more negative than the measured ones.", "threshold_shift_of_all_cells_V": {"mean": -1.042, "standard_error": 0.08, "cells": 127, "mean_from_the_stack_with_no_layer": -0.766}, "r2SCAN": {"vacuum_step_hafnia_less_silica_eV": -1.11, "slab_gap_eV": 3.729, "highest_filled_state_shares": {"Si": 0.04, "O": 0.95, "Hf": 0.0, "Te": 0.01, "Ba": 0.01}, "lowest_empty_state_shares": {"Si": 0.0, "O": 0.44, "Hf": 0.09, "Te": 0.44, "Ba": 0.02}, "threshold_shift_V": -0.131, "largest_force_left_eV_per_angstrom": 0.049, "dopants": {"Ba": {"effective_coordination_number": 5.73, "oxygen_bond_angstrom": 2.714, "share_of_its_oxygens_on_Si": 0.4, "share_of_its_oxygens_on_Hf": 0.55}, "Te": {"effective_coordination_number": 3.04, "oxygen_bond_angstrom": 1.893, "share_of_its_oxygens_on_Si": 0.0, "share_of_its_oxygens_on_Hf": 0.83}}, "Si_O_Si_bridges": 45, "oxygens_on_one_Si": 6, "O_O_bonds": 0}, "structure_from_the_learned_potentials": {"cell_angstrom": [10.5, 10.5, 30.0], "elements": "Si Si O O O O Si Si O Si Si Si O O Si O O O O O Si Si Si O Si Si O O Si Si O Si O O O O O Si Si O O O O O O O O O O O Si O Si O O O Si O O O Si O O O O O O O O Si Si O O O O O Hf Hf Hf O O O Hf O O O O O Hf O Hf O Hf O O O O Hf O O Hf O Hf Hf Hf O O Hf Hf O Hf O O O O O Hf O O O O O Hf Hf Hf O Hf O Hf O O O O O O Hf O O O O O Hf O Hf Te O O Ba O Ba Te Ba Ba O Te O O O O O O O Te O", "tags": "11101110100010000010101010011111000100001110011001001010010111100110010111211111121212222121212112221222111211222212111221212112221111222222112111111111111111111111", "positions_angstrom": [[2.7, 0.589, 12.143], [8.072, 1.1, 9.317], [2.045, 5.829, 9.766], [2.651, 1.291, 7.332], [4.303, 0.206, 12.056], [3.942, 3.018, 16.276], [4.508, 9.105, 11.983], [8.625, 1.405, 6.222], [7.057, 7.274, 12.832], [2.862, 2.906, 7.262], [1.826, 6.92, 8.615], [10.411, 3.842, 6.173], [5.795, 6.525, 15.151], [6.499, 3.457, 7.496], [7.624, 4.631, 7.54], [4.256, 3.054, 6.341], [7.015, 5.874, 6.716], [8.949, 10.359, 5.8], [8.174, 1.703, 12.791], [7.37, 8.236, 5.674], [8.825, 0.377, 12.084], [3.783, 0.12, 7.369], [2.577, 4.309, 10.044], [3.461, 9.398, 6.338], [7.188, 8.348, 11.62], [7.291, 8.768, 8.88], [8.755, 1.414, 7.866], [8.801, 3.949, 14.211], [9.005, 3.129, 12.868], [7.538, 3.967, 10.382], [7.323, 2.424, 9.869], [5.0, 4.441, 12.132], [2.096, 7.242, 5.469], [6.136, 8.044, 7.99], [7.091, 1.838, 5.736], [1.614, 4.544, 13.327], [9.135, 4.276, 7.085], [0.604, 6.722, 5.956], [6.324, 7.329, 6.527], [3.176, 3.6, 8.721], [2.534, 2.126, 12.542], [10.071, 10.284, 12.889], [6.221, 4.552, 11.075], [7.843, 4.937, 9.104], [9.776, 2.42, 5.591], [7.876, 7.98, 10.209], [1.539, 8.412, 9.245], [1.421, 3.504, 6.756], [3.222, 7.095, 7.792], [8.723, 3.971, 11.49], [3.409, 7.758, 6.314], [8.639, 8.682, 7.921], [5.646, 6.992, 13.647], [4.869, 7.239, 5.805], [3.226, 8.514, 11.143], [10.0, 7.893, 5.691], [8.78, 8.806, 6.273], [2.026, 0.22, 10.693], [7.026, 10.352, 9.128], [7.698, 9.724, 12.258], [1.399, 3.3, 12.36], [5.71, 8.665, 11.042], [1.319, 3.575, 10.746], [5.224, 0.85, 7.145], [3.758, 9.966, 8.83], [0.033, 2.553, 12.793], [5.218, 3.424, 13.306], [0.204, 5.249, 5.336], [0.657, 6.54, 7.574], [2.623, 9.429, 9.891], [5.748, 2.313, 6.624], [9.115, 0.648, 10.495], [6.325, 2.809, 21.052], [9.036, 5.625, 20.333], [7.836, 2.537, 24.659], [1.756, 1.481, 15.444], [7.177, 9.488, 19.206], [4.496, 4.388, 20.613], [2.39, 7.792, 20.107], [9.536, 0.835, 15.507], [0.593, 8.353, 14.957], [2.586, 6.041, 24.652], [9.747, 7.544, 20.519], [10.277, 2.539, 24.602], [3.736, 2.183, 20.557], [7.838, 6.035, 24.654], [2.579, 9.54, 24.656], [10.231, 7.792, 22.645], [8.982, 7.788, 24.231], [8.927, 9.434, 20.567], [6.395, 9.536, 23.131], [0.747, 4.054, 18.522], [8.983, 0.786, 24.234], [0.585, 7.779, 19.052], [7.508, 4.283, 22.842], [2.561, 0.963, 18.332], [7.618, 5.149, 17.865], [3.729, 0.788, 24.232], [4.981, 0.786, 22.647], [7.511, 0.784, 22.845], [9.334, 0.993, 20.659], [4.982, 7.786, 22.645], [3.729, 7.789, 24.228], [3.732, 4.288, 24.233], [5.5, 1.052, 20.501], [2.838, 8.033, 18.077], [3.474, 6.026, 20.073], [1.146, 6.041, 23.125], [0.61, 10.269, 14.562], [6.235, 5.59, 20.969], [6.396, 6.035, 23.13], [7.51, 7.788, 22.843], [4.981, 4.287, 22.648], [10.233, 0.788, 22.646], [2.024, 6.329, 16.076], [10.278, 6.04, 24.599], [4.172, 9.66, 17.98], [7.61, 0.948, 19.751], [3.534, 9.692, 20.017], [2.259, 7.792, 22.837], [2.261, 0.791, 22.84], [1.292, 9.46, 21.071], [6.395, 2.534, 23.132], [7.396, 4.384, 19.884], [1.143, 9.541, 23.126], [5.697, 8.384, 18.116], [2.195, 0.78, 20.383], [10.274, 9.541, 24.601], [1.146, 2.54, 23.128], [2.584, 2.54, 24.657], [0.999, 2.421, 21.04], [0.261, 0.643, 19.298], [8.194, 7.63, 19.013], [5.496, 4.105, 18.983], [5.02, 9.536, 24.599], [8.983, 4.285, 24.229], [5.026, 2.536, 24.605], [5.028, 6.04, 24.605], [7.831, 9.537, 24.664], [2.26, 4.29, 22.842], [0.983, 6.239, 21.008], [0.165, 4.267, 20.304], [10.232, 4.286, 22.643], [1.016, 7.759, 16.905], [7.818, 10.493, 15.647], [2.214, 10.138, 13.356], [8.99, 3.042, 20.255], [0.472, 4.234, 15.802], [6.19, 9.672, 20.997], [6.565, 3.827, 15.358], [7.979, 6.91, 17.265], [2.128, 6.976, 13.296], [4.247, 5.871, 17.323], [4.748, 5.962, 12.758], [3.737, 1.566, 15.164], [0.922, 9.913, 16.833], [4.697, 8.374, 13.435], [6.784, 1.426, 16.086], [3.703, 4.316, 11.168], [3.997, 10.438, 16.147], [9.803, 6.596, 16.883], [5.534, 0.428, 18.632], [0.869, 1.178, 17.49], [8.185, 9.72, 17.348]]}, "structure_after_r2SCAN": {"cell_angstrom": [10.5, 10.5, 30.0], "elements": "Si Si O O O O Si Si O Si Si Si O O Si O O O O O Si Si Si O Si Si O O Si Si O Si O O O O O Si Si O O O O O O O O O O O Si O Si O O O Si O O O Si O O O O O O O O Si Si O O O O O Hf Hf Hf O O O Hf O O O O O Hf O Hf O Hf O O O O Hf O O Hf O Hf Hf Hf O O Hf Hf O Hf O O O O O Hf O O O O O Hf Hf Hf O Hf O Hf O O O O O O Hf O O O O O Hf O Hf Te O O Ba O Ba Te Ba Ba O Te O O O O O O O Te O", "tags": "11101110100010000010101010011111000100001110011001001010010111100110010111211111121212222121212112221222111211222212111221212112221111222222112111111111111111111111", "positions_angstrom": [[2.654, 0.62, 12.102], [8.054, 1.113, 9.302], [2.044, 5.836, 9.764], [2.651, 1.291, 7.332], [4.259, 0.248, 12.016], [3.859, 3.062, 16.222], [4.485, 9.15, 11.962], [8.625, 1.405, 6.222], [7.027, 7.296, 12.816], [2.862, 2.906, 7.262], [1.826, 6.92, 8.615], [10.411, 3.842, 6.173], [5.734, 6.541, 15.101], [6.499, 3.457, 7.496], [7.624, 4.631, 7.54], [4.256, 3.054, 6.341], [7.015, 5.874, 6.716], [8.949, 10.359, 5.8], [8.126, 1.712, 12.732], [7.37, 8.236, 5.674], [8.811, 0.408, 12.027], [3.783, 0.12, 7.369], [2.548, 4.307, 10.037], [3.461, 9.398, 6.338], [7.168, 8.369, 11.607], [7.291, 8.768, 8.88], [8.755, 1.414, 7.866], [8.682, 3.951, 14.219], [8.922, 3.149, 12.871], [7.493, 3.974, 10.373], [7.297, 2.432, 9.852], [4.955, 4.479, 12.118], [2.096, 7.242, 5.469], [6.136, 8.044, 7.99], [7.091, 1.838, 5.736], [1.569, 4.598, 13.275], [9.135, 4.276, 7.085], [0.604, 6.722, 5.956], [6.324, 7.329, 6.527], [3.176, 3.6, 8.721], [2.462, 2.156, 12.49], [10.089, 10.342, 12.787], [6.156, 4.549, 11.031], [7.843, 4.937, 9.104], [9.776, 2.42, 5.591], [7.855, 7.973, 10.206], [1.526, 8.418, 9.224], [1.421, 3.504, 6.756], [3.222, 7.095, 7.792], [8.654, 4.006, 11.503], [3.409, 7.758, 6.314], [8.639, 8.682, 7.921], [5.6, 7.023, 13.602], [4.869, 7.239, 5.805], [3.215, 8.536, 11.122], [10.0, 7.893, 5.691], [8.78, 8.806, 6.273], [1.99, 0.231, 10.653], [7.026, 10.352, 9.128], [7.709, 9.735, 12.233], [1.338, 3.341, 12.328], [5.697, 8.72, 11.032], [1.262, 3.59, 10.706], [5.224, 0.85, 7.145], [3.758, 9.966, 8.83], [-0.032, 2.624, 12.801], [5.173, 3.506, 13.326], [0.204, 5.249, 5.336], [0.657, 6.54, 7.574], [2.604, 9.44, 9.872], [5.748, 2.313, 6.624], [9.12, 0.675, 10.45], [6.134, 3.014, 20.96], [8.855, 5.821, 20.25], [7.636, 2.738, 24.565], [1.649, 1.587, 15.363], [6.993, 9.668, 19.094], [4.321, 4.55, 20.518], [2.213, 7.959, 20.038], [9.354, 0.868, 15.343], [0.505, 8.46, 14.893], [2.387, 6.242, 24.559], [9.564, 7.742, 20.422], [10.078, 2.74, 24.508], [3.558, 2.364, 20.455], [7.638, 6.236, 24.56], [2.38, 9.741, 24.563], [10.032, 7.993, 22.552], [8.783, 7.99, 24.138], [8.738, 9.63, 20.453], [6.196, 9.737, 23.038], [0.576, 4.223, 18.451], [8.784, 0.987, 24.14], [0.411, 7.952, 18.966], [7.309, 4.484, 22.749], [2.369, 1.137, 18.241], [7.49, 5.306, 17.784], [3.53, 0.989, 24.138], [4.782, 0.988, 22.554], [7.311, 0.985, 22.752], [9.126, 1.179, 20.567], [4.783, 7.987, 22.551], [3.53, 7.99, 24.135], [3.533, 4.49, 24.14], [5.331, 1.24, 20.399], [2.676, 8.18, 18.017], [3.287, 6.189, 20.002], [0.947, 6.242, 23.032], [0.543, 10.368, 14.5], [6.047, 5.779, 20.881], [6.196, 6.236, 23.037], [7.31, 7.989, 22.75], [4.782, 4.488, 22.555], [10.034, 0.989, 22.552], [1.901, 6.446, 16.02], [10.079, 6.242, 24.505], [3.992, 9.812, 17.918], [7.415, 1.148, 19.638], [3.339, 9.882, 19.941], [2.06, 7.993, 22.744], [2.062, 0.992, 22.747], [1.084, 9.655, 20.975], [6.196, 2.735, 23.038], [7.224, 4.578, 19.818], [0.944, 9.742, 23.033], [5.514, 8.538, 18.05], [2.007, 0.976, 20.293], [10.074, 9.742, 24.508], [0.947, 2.741, 23.035], [2.385, 2.741, 24.564], [0.826, 2.626, 20.95], [0.063, 0.864, 19.205], [8.02, 7.8, 18.911], [5.335, 4.294, 18.886], [4.821, 9.737, 24.506], [8.784, 4.486, 24.136], [4.827, 2.737, 24.512], [4.829, 6.241, 24.511], [7.632, 9.738, 24.571], [2.061, 4.491, 22.749], [0.799, 6.436, 20.918], [-0.018, 4.455, 20.22], [10.033, 4.487, 22.55], [0.886, 7.877, 16.84], [7.681, 10.472, 15.467], [2.179, 10.181, 13.33], [8.807, 3.232, 20.179], [0.373, 4.353, 15.715], [6.016, 9.87, 20.9], [6.463, 3.846, 15.448], [7.842, 7.054, 17.179], [2.041, 7.05, 13.252], [4.151, 6.068, 17.258], [4.704, 6.025, 12.68], [3.64, 1.64, 15.094], [0.728, 10.048, 16.786], [4.678, 8.423, 13.414], [6.525, 1.347, 15.73], [3.65, 4.301, 11.176], [3.781, 10.502, 16.07], [9.655, 6.75, 16.796], [5.35, 0.601, 18.534], [0.688, 1.318, 17.396], [7.989, 9.905, 17.243]]}, "run_times": ["melt and quench of 2 cells with the learned potential PET-MAD, 64 runs (164 atoms): 2,436 to 5,922 s each on 4 vCPUs (AMD EPYC, Intel Xeon).", "r²SCAN relaxation, 127 runs (164 atoms): 134 to 1,048 s each on 16 vCPUs (AMD EPYC, Intel Xeon).", "HSE06 single point, 4 runs (164 atoms): 400 to 877 s each on 16 vCPUs (AMD EPYC, Intel Xeon)."]}